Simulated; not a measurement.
{"film": "amorphous InGaZnO₄ of low density (5.24 g/cm³)", "defect": "an oxygen vacancy", "method": "Plane-wave PAW DFT in VASP 6.6.1, with the potentials In_d, Ga_d_GW, Zn, O and H, at 450 eV, in a periodic amorphous cell of about 72 metal atoms, made self-consistent at the one k-point (¼, ¼, ¼). Each run begins with a rough one in PBEsol, which in a charged cell gives a BRMIX warning, as it starts from neutral atoms. Every run is a single point at a structure that r²SCAN relaxed in our DFT code, in a cell that a learned potential had quenched. A defect's structure is a minimum from a search about one site. It needn't be the lowest there, nor its charge the stable one. The cell has one defect for about 100 O, and a uniform background cancels any charge. Its O are matched to the perfect film's by the least movement, which also names any vacant site, and a distance from the defect is from the nearest of that site and its H. r²SCAN and LAK are meta-GGAs, and HSE06 is a screened hybrid. A quadrupole coupling, as NMR sees it, is C_Q = eQV_zz/h, where V_zz is the largest principal value in size of the electric field gradient at the nucleus, with the atoms at rest and no spin. η is that tensor's asymmetry, from 0 to 1, and near 1 the sign of C_Q means little. Q is 2.85783 for ²H, −25.58 for ¹⁷O, 772 for ¹¹⁵In, 107 for ⁷¹Ga and 122 for ⁶⁷Zn, in mb (Pyykkö, Mol. Phys. 116, 1328, 2018), the last good to 8%. The cores are frozen, so their polarisation is left out. The atoms described are any H, any hydroxyl's O, the nearest metal to any H on metal and, where electrons are trapped, the nearby metal or pair of metals whose spheres gain most s electrons in r²SCAN. Beside an H, those must also match the metals that hold the electrons in our DFT code. If that leaves no O or no metal, the most changed one is added, which is that within 4 Å whose 1s level the defect moves most, up or down. In, Ga and Zn count as bonded to O within 2.65, 2.35 and 2.5 Å, and to H within 2.45, 2.2 and 2.25, and H to O within 1.3.", "film's_making": "The film is modelled by 8 cubic, periodic and stoichiometric cells of 168 atoms, with no surface and no hydrogen of their own. A learned potential cooled each from a melt, at 10 K/ps from 1,900 to 700 K, in a swollen box that it then released, which left it less dense, with wider voids. r²SCAN relaxed the cells to zero pressure, though a cube keeps a shear stress of about 1 GPa, and aged them: it put a vacancy (neutral, and +2) or a proton at each O, or a hydride beside each metal atom, relaxed, undid that and relaxed again, and kept any form that was over 0.04 eV lower with no O–O or metal–metal bond. A wider search can still find lower ones. A sputtered or ALD film isn't made so, and its structure may differ.", "known_errors": "Against PySCF's r²SCAN with all electrons in 11 small molecules, the gradients at In, Ga and Zn were on average 10 to 12% too small with the usual potentials, and 2 to 4% with semicore ones, which free the next s and p shells. With either they were about 4% too small at O, and 3% too large at H. In four cells of amorphous InGaZnO₄, semicore potentials raised In's by 10%, Ga's by 9% and Zn's by 4%. No value here is corrected for that. In five defects' cells with the usual potentials, a cutoff of 600 eV or four k-points moved an element's in r²SCAN by under 1% on average. No larger cell was tried, and no second code has repeated a film.", "lab_check": "Against seven measured couplings of Zn, Ga and O in crystalline oxides and hydroxides, r²SCAN's median miss was 20%, which misses our bar of 15%, LAK's 20% and HSE06's 18%. r²SCAN's were 20 to 26% too small at three Ga, 43% at the one Zn, and up to 17% too large at three O. With semicore potentials, which we tried afterwards, its median miss was 18%. We found none at In or H, or in a film.", "series": "Quadrupole couplings: oxygen vacancies in amorphous InGaZnO₄ of low density (5.24 g/cm³)", "cell": {"name": "cell 4, site 95", "atoms_with_no_defect": "In24 Ga24 Zn24 O96", "side_Å": 13.5, "film's_density_g/cm³": 5.24}, "charge": "+2", "metals_about_the_vacant_site_in_the_perfect_film": "InGaZn", "atoms_within_4_Å_of_the_defect_or_described_below,_by_their_numbers_in_this_cell,_xyz_in_Å": "the vacant site: 0.00 0.00 0.00; In 8: 2.02 -0.90 0.74; Zn 67: -2.29 -0.35 -0.65; O 87: -1.36 0.68 -1.89; O 163: 2.02 1.25 0.65; O 112: 0.83 -1.16 2.33; Ga 29: 0.69 2.42 1.18; In 23: 0.01 2.27 -2.04; O 91: -0.17 1.66 2.58; O 108: -0.26 3.13 -0.16; Ga 45: -0.18 -0.06 3.36; O 125: -2.40 -2.33 -0.70; O 104: -3.42 -0.22 0.94; O 117: 1.70 1.35 -2.83; O 161: 3.35 -1.13 -0.78; O 77: 2.09 -3.09 0.77", "nuclei": [{"nucleus": "¹⁷O of atom 163", "is": "the most changed O within 4 Å", "neighbours_(and_how_many_O_each_metal_has)": "Ga at 1.85 Å (4 O), Zn at 1.94 Å (4 O), In at 2.15 Å (4 O)", "from_the_defect_Å": 2.47, "in_the_perfect_film": "Ga at 1.84 Å (4 O), Zn at 1.89 Å (4 O), In at 2.20 Å (5 O)", "moved_from_there_Å": 0.23, "in_the_perfect_film_in_r²SCAN": {"C_Q_MHz": 3.78, "η": 0.38}, "C_Q_MHz": {"r²SCAN": 4.79, "LAK": 4.51, "HSE06": 4.93}, "η": {"r²SCAN": 0.61, "LAK": 0.58, "HSE06": 0.66}}, {"nucleus": "¹¹⁵In of atom 8", "is": "the most changed metal within 4 Å", "neighbours": "O at 2.00, 2.03, 2.15 and 2.20 Å; nearest metal Zn at 3.11 Å", "from_the_defect_Å": 2.33, "in_the_perfect_film": "O at 2.08, 2.10, 2.11, 2.20 and 2.21 Å; nearest metal Ga at 2.90 Å", "moved_from_there_Å": 0.27, "in_the_perfect_film_in_r²SCAN": {"C_Q_MHz": 290, "η": 0.54}, "C_Q_MHz": {"r²SCAN": 665, "LAK": 650, "HSE06": 703}, "η": {"r²SCAN": 0.55, "LAK": 0.56, "HSE06": 0.56}}], "other_atoms_within_4_Å": {"columns": "the atom (and its neighbours), its distance from the defect in Å, C_Q in MHz in the perfect film in r²SCAN, the same here in r²SCAN, LAK and HSE06, and η here in r²SCAN", "rows": ["Zn 67 (4 O) 2.40 17.4 40.1 40.9 40.9 0.67", "O 87 (InGaZn) 2.42 4.27 5.20 4.68 5.44 0.43", "O 112 (In2Ga) 2.73 4.92 4.84 4.25 5.16 0.85", "Ga 29 (4 O) 2.78 11.7 25.1 25.3 26.2 0.70", "In 23 (5 O) 3.05 224 184 180 194 0.83", "O 91 (Ga2Zn) 3.07 4.68 5.05 4.66 5.28 0.79", "O 108 (In2Ga) 3.15 5.14 4.77 4.35 4.99 0.54", "Ga 45 (4 O) 3.37 14.6 17.9 17.8 18.4 0.43", "O 125 (GaZn3) 3.41 1.61 2.16 1.85 2.27 0.65", "O 104 (InZn3) 3.56 2.86 3.44 3.19 3.59 0.29", "O 117 (In2Zn) 3.57 4.79 4.73 4.21 5.00 0.92", "O 161 (In2Zn2) 3.62 3.50 4.06 3.68 4.27 0.48", "O 77 (In3Zn) 3.81 3.12 3.47 3.06 3.72 0.14"]}, "run_times": ["r²SCAN ground state, with core levels and field gradients, in VASP, 2 runs (167 to 168 atoms): 655 to 740 s each on 16 vCPUs (AMD EPYC, Intel Xeon).", "LAK ground state, with core levels and field gradients, in VASP (167 atoms): 1,007 s on 16 vCPUs (AMD EPYC).", "HSE06 ground state, with core levels and field gradients, in VASP (167 atoms): 3,432 s on 16 vCPUs (AMD EPYC)."]}